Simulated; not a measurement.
{"formula": "Rb4SeS", "space_group": "R-3m", "property": "refractive index and optical absorption", "method": {"name": "r²SCAN+rVV10 by independent particles, moved to HSE06's gap, without excitons, local fields, phonons or spin–orbit coupling", "program": "dft", "known_error": "In our tests on 54 crystals with direct gaps over 1.2 eV, it missed the refractive index measured below the gap by 3% on average, while Abbe numbers were about a quarter too high, and absorption near the edge was often only half the measured."}, "notes": ["The onsets share the error of HSE06's gap. In our tests on 150 semiconductors to which it gave 1 to 4 eV, HSE06 missed the measured gap by 0.3 eV on average, and was up to about 1 eV too narrow in ionic ones.", "The remaining notes are on the crystal's structure and ground state.", "The gap in r²SCAN+rVV10 is typically 20 to 30% too narrow, by our tests."], "values": {"refractive_index_at_long_wavelengths": 1.8, "electronic_permittivity": 3.24, "refractive_index_at_589_nm": 1.89, "birefringence_at_long_wavelengths": 0.001, "birefringence_at_589_nm": 0.001, "abbe_number": 11, "onset_of_direct_absorption_at_1_per_μm_eV": 3.2, "onset_above_band_gap_eV": 0.4, "onset_of_direct_absorption_at_10_per_μm_eV": 3.76, "direct_absorption_at_589_nm_per_μm": 0, "efficiency_of_an_ideal_solar_cell_0.5_μm_thick_by_direct_absorption_percent": 2.9}, "structure": {"cell": {"a": 5.545, "c": 27.178}, "sites": [["Rb", "6c", 0, 0, 0.1274], ["Rb", "6c", 0, 0, 0.3775], ["Se", "3a", 0, 0, 0], ["S", "3b", 0, 0, 0.5]], "relaxed_in": "r²SCAN+rVV10", "starting_structure": "a calculated one from the Alexandria database"}, "ground_state": {"method": "r²SCAN+rVV10", "program": "dft", "energy_above_hull_meV_per_atom": 4, "magnetic_order": "none"}, "notes_on_the_results": {"notes": ["Every transition is moved up by 0.63 eV, which makes the least direct gap 2.97 eV, as in HSE06. The band gap in HSE06 is 2.80 eV, and without phonons nothing is absorbed between the two.", "The transition across r²SCAN+rVV10's least direct gap, at Γ, is weak: its Kane energy 2|p|²/m is 0.28 eV, as a mean over polarisations (0.43 across c and 0.00 along c). That is summed over the 2 transitions within about 0.03 eV of the lowest. The first transition at that point whose mean Kane energy is 1 eV or more lies 0.25 eV higher.", "Up to 10 eV, the mean ε₂, smoothed by 0.1 eV, has peaks of 5.4 at 4.5 eV, 7.1 at 6.1 eV and 3.6 at 9.0 eV.", "Sunlight (AM1.5G) offers 3.1 mA/cm² above the band gap of 2.80 eV, of which a film 500 nm thick on a mirror, with no reflection at its front, absorbs 1.3 by direct transitions. With only the radiative loss of a perfect absorber with that gap, a film's efficiency would be 2.9%."]}, "run_times": {"this_property": ["HSE06 single point (6 atoms, 32 k-points): 13 s on 16 vCPUs (Intel Xeon).", "r²SCAN+rVV10 single point with independent-particle optics (6 atoms, 64 k-points, 70 bands, k·p interpolation between the k-points): 18 s on 4 vCPUs (Intel Xeon).", "r²SCAN+rVV10 single point with independent-particle optics (6 atoms, 64 k-points, 1 k-point for the optics, 14 empty bands): 14 s on 4 vCPUs (Intel Xeon).", "Together these used 5.6 vCPU-minutes."]}}